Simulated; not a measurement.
{"property": "hyperfine couplings of a paramagnetic defect, as ESR and ENDOR would see them", "host": "monoclinic HfO₂", "formula": "HfO2", "defect": "Pd on a site of Hf", "symbol": "Pd_Hf", "charge": 2, "spin_S": "1", "method": "Every coupling is calculated by DFT, and not measured, in the plane-wave PAW program VASP 6.6.1 (a patched build), with the tensors as in Szász, Hornos, Marsman and Gali (Phys. Rev. B 88, 075202). Each is under its method's name: the screened hybrid HSE06; DD-PBE0, an unscreened hybrid with a share of 1/ε∞ = 0.22 of exact exchange (with ε∞ from r²SCAN in our DFT code); the meta-GGA r²SCAN; or the GGA PBEsol. With less exact exchange a trapped carrier tends to spread further. The cell has 144 sites, on r²SCAN's lattice from our DFT code, with the Γ point alone, a cutoff of 400 eV and the PAW files Hf_sv, O and Pd_sv_GW. The starting structure and the spin came from an earlier search over sites, shapes and spins, in r²SCAN and HSE06 in our DFT code. HSE06 relaxed it at that spin, aiming at forces under 0.05 eV/Å. Each method was then made self-consistent at that one structure and spin, from HSE06's orbitals. The contact term includes VASP's perturbative term for the core's polarisation at O and Pd, which VASP finds with a GGA's potential in every method. It leaves out the frozen core's polarisation at Hf. No quadrupole coupling is given for Pd and Hf, as the field gradient there depends too much on the PAW file or on spin–orbit coupling. No zero-field splitting is given, since this method can't give one for spins on heavier atoms or on separate anions. The calculation is scalar-relativistic, with no spin–orbit coupling, and so has no g shift and no orbital term. It has no vibrations either. Nuclear spins, moments and abundances are from EasySpin's table, after Stone (IAEA INDC(NDS)-0658 and 0650).", "lab_check": "For transition-metal guests' own nuclei, the method missed its check against 28 measured couplings: HSE06's median error in a coupling's size was 39%, with 8 within 30%. DD-PBE0's was 39%, r²SCAN's 51% and PBEsol's 48%. Even the 16 d³ and d⁵ ions of V to Fe, which have little orbital moment, were all too small in size in HSE06, by 30 to 57%. The 5 d⁷ and d⁸ ions of Co, Ni and Cu, whose orbital term is left out, were all too large, by 15 to 216%. For nuclei other than transition-metal guests' own, the method passed its check against 73 measured couplings of 45 centres: HSE06's median error in a coupling's size was 7%, with 65 within 30%. DD-PBE0's was 7%, r²SCAN's 10% and PBEsol's 19%. HSE06's median error in 16 measured quadrupole couplings' sizes was 8%, and 58 of 71 centres had the point group of their source's model. Signs weren't checked, and many of the measured values were read from abstracts or from others' tables. Another 8 measured centres have no finished calculation.", "known_error": "In tests in HSE06 on a few centres, the largest coupling of the atom with the most spin changed by up to 7% in a cell twice as large (5 centres, in SiC, AlN, Si₃N₄ and HfO₂), by up to 3% with a higher cutoff and finer grids (9 centres), and by under 1% when relaxed further (10). In the first two of those tests, weaker couplings changed by up to 11% and 6%. All of those were at the Γ point. For five more centres in smaller cells of InGaZnO₄, In₂O₃ and ZnO, three of them at a mean-value point, the higher cutoff and finer grids changed none by over 4%. In narrower gaps the spin reaches further, and the errors are larger: for Se⁺ in Si, in PBEsol, 512 sites on a mesh changed the nearest Si's coupling by about 20%, and a weaker one by over a factor of two. Each PAW file was tested on a few small radicals or free ions, against all-electron X2C in PySCF in the same functional, with the coupling's operator by our own code. Each isotope below has VASP's error in a for the worst test with s-like spin, and for the worst with pure p or d spin, whose a comes from polarisation alone, where there was such a test. Those errors are percentages of the all-electron HSE06 value, and a positive one lies on the side away from zero. With p or d spin, much of r²SCAN's and PBEsol's difference from HSE06 in a is this error in the core's treatment, so b and the atoms' spins compare the functionals more fairly. The field gradients weren't tested in that way. Quadrupole couplings of B, Zn, Ga, Ge and In may be somewhat off. Searching 47 defects again, with three times the random moves, found a state that was over 0.1 eV lower at 5 of their 154 stable charges (3%), all in oxides.", "definitions": "Couplings are for H = S·A·I, with the state's whole spin S, and include the sign of the isotope's magnetic moment. The isotropic part a is the contact term. The axial part b is half of the dipolar principal value of largest size, so an axial tensor has a + 2b along its axis and a − b across it. At g = 2, 28.0 MHz splits a line by 1 mT. Vzz is the electric field gradient's principal value of largest size, and η is |Vxx − Vyy|/|Vzz|. In the methods other than HSE06, b and Vzz are from the principal values whose axes lie nearest to HSE06's. An atom's spin is the net spin, in electrons, of all the space that is nearer to it than to any other atom, so a vacancy's is shared among its neighbours. The parts by angular momentum are those within its PAW sphere, which misses much of a diffuse orbital and can take in some of a neighbour's. Places are in Å from the defect's middle. They and the axes are in the Cartesian frame of the primitive cell below. A small v is a vacancy.", "notes": ["Spin lies in the d shell of Pd. Except in high-spin d⁵ and octahedral d³, the missing orbital term can change its couplings by up to a factor of three, or even their sign."], "structure_in_HSE06": {"in_words": "One Pd lies 0.31 Å from a 7-fold site of Hf, with 6 O at 1.94 to 2.10 Å.", "atoms_as_element_x_y_z_spin": ["Pd 0.00 0.00 0.00 0.06", "O -0.71 0.81 -1.61 0.00", "O -1.70 -0.95 -0.04 0.00", "O 1.04 -1.38 -0.94 -0.01", "O -0.98 1.44 0.98 0.87", "O 1.57 1.20 -0.60 0.03", "O 0.75 -1.10 1.62 0.05", "O 1.37 1.35 2.10 0.79"]}, "spin_on_all_atoms_by_element": {"HSE06": {"Hf": -0.05, "O": 1.99, "Pd": 0.06}, "DD-PBE0": {"Hf": -0.05, "O": 1.98, "Pd": 0.07}, "r²SCAN": {"Hf": -0.06, "O": 1.94, "Pd": 0.12}, "PBEsol": {"Hf": -0.05, "O": 1.9, "Pd": 0.15}}, "isotopes": {"¹⁰⁵Pd": {"I": "5/2", "γ/2π_MHz/T": -1.959, "Q_barn": 0.66, "natural_abundance_percent": 22.33, "tests_on_radicals": {"with pure d spin": {"all_electron_a_in_HSE06_MHz": 134, "VASP's_error_percent": {"HSE06": 2, "r²SCAN": 11, "PBEsol": 0}}}}, "¹⁷O": {"I": "5/2", "γ/2π_MHz/T": -5.774, "Q_barn": -0.0256, "natural_abundance_percent": 0.038, "tests_on_radicals": {"with s-like spin": {"all_electron_a_in_HSE06_MHz": -275, "VASP's_error_percent": {"HSE06": 3, "r²SCAN": 15, "PBEsol": 6}}, "with pure p spin": {"all_electron_a_in_HSE06_MHz": -58.8, "VASP's_error_percent": {"HSE06": 5, "r²SCAN": 69, "PBEsol": 19}}, "VASP's_error_in_b_in_HSE06_percent": 2}}, "¹⁷⁷Hf": {"I": "7/2", "γ/2π_MHz/T": 1.728, "Q_barn": 3.37, "natural_abundance_percent": 18.6, "tests_on_radicals": {"with pure d spin": "none", "with s-like spin": {"all_electron_a_in_HSE06_MHz": 511, "VASP's_error_percent": {"HSE06": 10, "r²SCAN": 10, "PBEsol": 12}}, "VASP's_error_in_b_in_HSE06_percent": -7}}}, "about_the_shells": "No symmetry was imposed on the runs. The approximate point group has those of the crystal's operations that keep the nearby atoms within 0.07 Å (0.2 Å in a flexible network, if its bonds match), and the main spins and their couplings within 15%, in HSE06 or on a mesh if one was run. Spins and tensors are averaged over it, since the supercell and its k-point often have less symmetry than the defect. Where they split like nuclei by more than that, the group found is too low. A shell is the nuclei of one element that lie about as far from the defect's middle and whose principal values match within about 5% of the largest, by symmetry or by chance. Its values are their mean, and its place, neighbours and axis are those of one of them. Only the defect's own atoms, those with the most spin and the most strongly coupled are given, and none that lies nearly as close to the defect's image in the next cell. The values are for one frozen structure, whose spin can be gathered on fewer atoms than ESR finds. A real centre that hops or tunnels between like distortions shows their average, and one on another of the host's sites may differ.", "approximate_point_group": "C1", "shells": [{"nucleus": "¹⁰⁵Pd", "count": 1, "role": "the defect's own", "place_Å": "0.00 0.00 0.00", "from_the_nearest_atom_with_the_most_spin_Å": 2.0, "neighbours": "6 O at 1.94 to 2.10 Å", "spin_on_each_atom": {"HSE06": 0.06, "DD-PBE0": 0.069, "r²SCAN": 0.117, "PBEsol": 0.151}, "spin_in_its_sphere_in_HSE06": {"s": -0.001, "p": -0.004, "d": 0.067}, "isotropic_a_MHz": {"HSE06": 11.8, "DD-PBE0": 11.7, "r²SCAN": 10.8, "PBEsol": 8.92}, "core's_part_of_a_in_HSE06_MHz": 1.45, "axial_b_MHz": {"HSE06": 1.95, "DD-PBE0": 2.17, "r²SCAN": 3.31, "PBEsol": 4.62}, "principal_values_in_HSE06_MHz": [15.7, 10.3, 9.5], "axis_of_b_in_HSE06": "0.79 -0.12 0.61"}, {"nucleus": "¹⁷O", "count": 1, "role": "the one with the most spin in HSE06", "place_Å": "-0.98 1.44 0.98", "neighbours": "1 Pd at 2.00 Å and 2 Hf at 2.29 to 2.39 Å", "spin_on_each_atom": {"HSE06": 0.866, "DD-PBE0": 0.848, "r²SCAN": 0.733, "PBEsol": 0.567}, "spin_in_its_sphere_in_HSE06": {"s": 0.014, "p": 0.707}, "isotropic_a_MHz": {"HSE06": -31.5, "DD-PBE0": -29.4, "r²SCAN": -47.9, "PBEsol": -12.6}, "core's_part_of_a_in_HSE06_MHz": 56.9, "axial_b_MHz": {"HSE06": -61.5, "DD-PBE0": -60.3, "r²SCAN": -51.3, "PBEsol": -34.5}, "principal_values_in_HSE06_MHz": [-155, 31.7, 28.2], "axis_of_b_in_HSE06": "0.48 0.67 -0.56", "quadrupole_coupling_eQVzz/h_MHz": {"HSE06": -11.7, "DD-PBE0": -11.3, "r²SCAN": -8.49, "PBEsol": -3.75}, "η_in_HSE06": 0.77}, {"nucleus": "¹⁷O", "count": 1, "place_Å": "1.37 1.35 2.10", "from_the_nearest_atom_with_the_most_spin_Å": 2.61, "neighbours": "3 Hf at 2.16 to 2.22 Å", "spin_on_each_atom": {"HSE06": 0.785, "DD-PBE0": 0.769, "r²SCAN": 0.696, "PBEsol": 0.553}, "spin_in_its_sphere_in_HSE06": {"s": 0.012, "p": 0.648}, "isotropic_a_MHz": {"HSE06": -24.6, "DD-PBE0": -22.9, "r²SCAN": -44.2, "PBEsol": -12.0}, "core's_part_of_a_in_HSE06_MHz": 51.6, "axial_b_MHz": {"HSE06": -60.4, "DD-PBE0": -59.4, "r²SCAN": -54.4, "PBEsol": -42.3}, "principal_values_in_HSE06_MHz": [-145, 36.1, 35.5], "axis_of_b_in_HSE06": "0.50 0.55 0.67", "quadrupole_coupling_eQVzz/h_MHz": {"HSE06": -13.1, "DD-PBE0": -12.8, "r²SCAN": -11.2, "PBEsol": -7.96}, "η_in_HSE06": 0.03}, {"nucleus": "¹⁷O", "count": 1, "place_Å": "2.97 3.36 2.60", "from_the_nearest_atom_with_the_most_spin_Å": 4.68, "neighbours": "3 Hf at 2.06 to 2.12 Å", "spin_on_each_atom": {"HSE06": 0.091, "DD-PBE0": 0.097, "r²SCAN": 0.113, "PBEsol": 0.126}, "spin_in_its_sphere_in_HSE06": {"s": 0.002, "p": 0.081}, "isotropic_a_MHz": {"HSE06": -6.55, "DD-PBE0": -6.26, "r²SCAN": -9.01, "PBEsol": -4.5}, "core's_part_of_a_in_HSE06_MHz": 6.59, "axial_b_MHz": {"HSE06": -7.79, "DD-PBE0": -8.2, "r²SCAN": -9.25, "PBEsol": -9.63}, "principal_values_in_HSE06_MHz": [-22.1, 1.38, 1.11], "axis_of_b_in_HSE06": "0.64 0.76 -0.05", "quadrupole_coupling_eQVzz/h_MHz": {"HSE06": -0.77, "DD-PBE0": -0.87, "r²SCAN": -1.14, "PBEsol": -1.3}, "η_in_HSE06": 0.88}, {"nucleus": "¹⁷O", "count": 1, "place_Å": "-1.54 0.82 3.54", "from_the_nearest_atom_with_the_most_spin_Å": 2.7, "neighbours": "3 Hf at 2.03 to 2.19 Å", "spin_on_each_atom": {"HSE06": 0.066, "DD-PBE0": 0.071, "r²SCAN": 0.093, "PBEsol": 0.102}, "spin_in_its_sphere_in_HSE06": {"s": 0.002, "p": 0.061}, "isotropic_a_MHz": {"HSE06": -6.2, "DD-PBE0": -6.0, "r²SCAN": -8.32, "PBEsol": -3.96}, "core's_part_of_a_in_HSE06_MHz": 4.92, "axial_b_MHz": {"HSE06": -5.54, "DD-PBE0": -5.89, "r²SCAN": -7.36, "PBEsol": -7.49}, "principal_values_in_HSE06_MHz": [-17.3, -1.02, -0.31], "axis_of_b_in_HSE06": "-0.25 0.11 0.96", "quadrupole_coupling_eQVzz/h_MHz": {"HSE06": -1.54, "DD-PBE0": -1.6, "r²SCAN": -1.79, "PBEsol": -1.65}, "η_in_HSE06": 0.88}, {"nucleus": "¹⁷O", "count": 1, "place_Å": "0.75 -1.10 1.62", "from_the_nearest_atom_with_the_most_spin_Å": 3.14, "neighbours": "1 Pd at 2.10 Å and 3 Hf at 2.20 to 2.46 Å", "spin_on_each_atom": {"HSE06": 0.055, "DD-PBE0": 0.057, "r²SCAN": 0.061, "PBEsol": 0.06}, "spin_in_its_sphere_in_HSE06": {"s": 0.002, "p": 0.05}, "isotropic_a_MHz": {"HSE06": -6.59, "DD-PBE0": -6.33, "r²SCAN": -7.11, "PBEsol": -4.23}, "core's_part_of_a_in_HSE06_MHz": 4.04, "axial_b_MHz": {"HSE06": -4.69, "DD-PBE0": -4.82, "r²SCAN": -4.96, "PBEsol": -4.58}, "principal_values_in_HSE06_MHz": [-16.0, -2.32, -1.49], "axis_of_b_in_HSE06": "0.13 0.98 0.11", "quadrupole_coupling_eQVzz/h_MHz": {"HSE06": -5.48, "DD-PBE0": -5.44, "r²SCAN": -5.25, "PBEsol": -5.12}, "η_in_HSE06": 0.3}, {"nucleus": "¹⁷⁷Hf", "count": 1, "place_Å": "-0.37 2.37 2.97", "from_the_nearest_atom_with_the_most_spin_Å": 2.29, "neighbours": "7 O at 2.02 to 2.29 Å", "spin_on_each_atom": {"HSE06": -0.02, "DD-PBE0": -0.019, "r²SCAN": -0.02, "PBEsol": -0.015}, "spin_in_its_sphere_in_HSE06": {"s": -0.001, "p": -0.001, "d": -0.019}, "isotropic_a_MHz": {"HSE06": -14.1, "DD-PBE0": -13.8, "r²SCAN": -13.8, "PBEsol": -11.1}, "axial_b_MHz": {"HSE06": -0.46, "DD-PBE0": -0.45, "r²SCAN": -0.43, "PBEsol": -0.3}, "principal_values_in_HSE06_MHz": [-15.0, -14.1, -13.2]}, {"nucleus": "¹⁷⁷Hf", "count": 1, "place_Å": "1.87 -0.32 3.37", "from_the_nearest_atom_with_the_most_spin_Å": 4.11, "neighbours": "7 O at 2.02 to 2.28 Å", "spin_on_each_atom": {"HSE06": -0.011, "DD-PBE0": -0.011, "r²SCAN": -0.011, "PBEsol": -0.008}, "spin_in_its_sphere_in_HSE06": {"s": -0.001, "p": -0.001, "d": -0.011}, "isotropic_a_MHz": {"HSE06": -9.47, "DD-PBE0": -9.27, "r²SCAN": -9.27, "PBEsol": -7.26}, "axial_b_MHz": {"HSE06": -0.31, "DD-PBE0": -0.3, "r²SCAN": -0.28, "PBEsol": -0.22}, "principal_values_in_HSE06_MHz": [-10.1, -9.44, -8.87]}], "agreement_between_methods": {"about": "Each is against HSE06. The overlap is 1 − Σ|s − s′|/Σ(|s| + |s′|) over all atoms, and is 1 where their spins are the same. The counts and the mean are over the shells above that have a principal value of 5 MHz or more in HSE06, and the mean is of the changes' sizes, in the principal value whose axis lies nearest to that of HSE06's largest. DD-PBE0 has nearly HSE06's share of exact exchange in this host, so their agreement is little test.", "DD-PBE0": {"overlap_of_the_atoms'_spins": 0.98, "shells_with_the_same_sign_of_a": "8 of 8", "same_strongest_shell": true, "mean_change_in_the_largest_principal_value_percent": 2}, "r²SCAN": {"overlap_of_the_atoms'_spins": 0.89, "shells_with_the_same_sign_of_a": "8 of 8", "same_strongest_shell": false, "mean_change_in_the_largest_principal_value_percent": 11}, "PBEsol": {"overlap_of_the_atoms'_spins": 0.75, "shells_with_the_same_sign_of_a": "8 of 8", "same_strongest_shell": false, "mean_change_in_the_largest_principal_value_percent": 22}}, "host_crystal": {"space_group": "P2_1/c", "primitive_cell_Å": ["5.1136 0.0000 -0.0068", "0.0000 5.1816 0.0000", "-0.8647 0.0000 5.2237"], "supercell_matrix": [[-1, 2, -1], [1, 2, 1], [2, -1, -1]], "nearest_image_Å": 12.4}, "run_times": ["a rough start in PBEsol or PBEsol+U, an HSE06 relaxation, and the couplings in HSE06 and then in the three other methods, in VASP (144 atoms): 10,034 s on 16 vCPUs (AMD EPYC)."]}